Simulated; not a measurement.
{"formula": "Cu2CdGeSeS3", "space_group": "Cm", "property": "elastic stiffness", "method": {"name": "r²SCAN, from the stresses under strains of about 1% with the atoms relaxed, at 0 K", "program": "dft", "known_error": "In our tests of r²SCAN on semiconductors and insulators without moments, the bulk modulus was typically 6% from the measured one (167 crystals), and the shear modulus 4%, mostly too high (57)."}, "notes": ["The constants are the independent ones, in Voigt's notation, with x along a and y in the plane of a and b.", "The first three moduli are a polycrystal's, as Hill's means of Reuss's and Voigt's bounds, and they give the sound speeds and the Debye temperature. The hydrostatic bulk modulus is a single crystal's, in the limit of zero pressure. The minimum conductivity is Cahill's estimate of what vibrations alone would carry in the same solid fully disordered, at high temperature, and isn't the crystal's.", "An elastically stable crystal can still have unstable vibrations.", "The remaining notes are on the crystal's structure and ground state.", "r²SCAN puts Cu's and Ag's filled d levels too high, so such a compound's gap is typically 0.6 to 1.1 eV too narrow, and can close."], "structure": {"cell": {"a": 7.872, "b": 7.862, "c": 6.581, "beta": 126.17}, "sites": [["Cu", "4b", 0, 0.2353, 0], ["Cd", "2a", 0.4909, 0, 0.4775], ["Ge", "2a", 0.9838, 0, 0.4829], ["Se", "2a", 0.3571, 0, 0.762], ["S", "2a", 0.8914, 0, 0.7488], ["S", "4b", 0.3561, 0.2743, 0.2184]], "relaxed_in": "r²SCAN", "starting_structure": "a calculated one from the Open Quantum Materials Database"}, "values": {"bulk_modulus_GPa": 73.7, "shear_modulus_GPa": 28.4, "young_modulus_GPa": 75.5, "poisson_ratio": 0.33, "elastically_stable": true, "elastic_constants_GPa": {"C11": 127, "C12": 40.2, "C13": 60.1, "C22": 121, "C23": 62.1, "C33": 91.4, "C44": 38.9, "C55": 38.4, "C66": 17.4, "C15": -0.9, "C25": 0.5, "C35": -0.3, "C46": -0.2}, "density_g_per_cm3": 4.92, "hydrostatic_bulk_modulus_GPa": 73.5, "bulk_modulus_bounds_GPa": [73.5, 73.8], "shear_modulus_bounds_GPa": [26.0, 30.8], "universal_anisotropy_index": 0.91, "bulk_over_shear_modulus": 2.59, "young_moduli_along_x_y_z_GPa": [87.6, 78.9, 45.8], "linear_compressibilities_along_x_y_z_per_TPa": [3.94, 4.09, 5.57], "longitudinal_sound_speed_km_per_s": 4.76, "transverse_sound_speed_km_per_s": 2.4, "mean_sound_speed_km_per_s": 2.69, "debye_temperature_K": 293, "minimum_lattice_thermal_conductivity_W_per_m_K": 0.71}, "ground_state": {"method": "r²SCAN", "program": "dft", "energy_above_hull_meV_per_atom": 14, "magnetic_order": "none"}, "run_times": {"this_property": ["r²SCAN relaxation in a fixed cell for the elastic constants, 3 runs (8 atoms, 320 k-points): from 60 s (4 steps) to 2.9 min (5 steps) on 4 vCPUs (Intel Xeon 6975P-C), summing to 5.6 min.", "r²SCAN relaxation in a fixed cell for the elastic constants, 6 runs (8 atoms, 320 k-points): from 20 s (2 steps) to 65 s (4 steps) on 16 vCPUs, summing to 4.0 min.", "Together these used 86 vCPU-minutes."]}}